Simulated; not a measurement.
{"formula": "Cr3PdN", "space_group": "P-4m2", "property": "surface energy and work function", "of": {"face": "(1 0 1)", "terminations": ["half a plane of Cr, with CrPdN at 1.35 Å beneath it as cut", "half a plane of Cr, with CrPdN at 1.47 Å beneath it as cut"]}, "method": {"name": "r²SCAN on a slab", "program": "dft", "known_error": "In our r²SCAN tests on four faces of Fe and Ni, work functions were 0.25 to 1.0 eV too low, and Fe's mean surface energy matched measurement; other magnets' are untested."}, "notes": ["The slab was started in the crystal's magnetic order, and no other was tried at the face.", "The surface stress is rough: in our test on one face of a metal, it went from 0.8 to 1.9 N/m with the mesh and the thickness.", "The moments are sizes, for each element's outermost atoms, however deep those lie. Each is within a sphere whose radius is about 0.4 of its atom's shortest bond, so a change in that bond at the face changes the value by that alone.", "The cut leaves half of one plane on each side, and a face that ends in a whole plane can have very different values.", "The slab's two sides differ, so its energy and stress are their means, and any pair of numbers is in the order of the terminations.", "The slab is bare and stoichiometric. A learned potential (PET-OMat) chose its cut and starting positions, from which r²SCAN relaxed it, with its middle held. A reconstruction may have been missed, and no other thickness was tried.", "The remaining notes are on the crystal's structure and ground state.", "A non-collinear magnetic order, of which none was calculated, may be lower.", "r²SCAN can give a metal moments that are too large, or that the real one lacks, and can choose the wrong order.", "r²SCAN's large moments on Cr made several metals' volumes over 5% too large in our tests.", "r²SCAN puts the magnetic metals Cr, Fe and Co too low in energy beside many of their compounds, so this crystal's energy above the hull may be too high."], "structure": {"cell": {"a": 3.943, "c": 4.037}, "sites": [["Cr", "1a", 0, 0, 0], ["Cr", "2g", 0, 0.5, 0.4733], ["Pd", "1b", 0.5, 0.5, 0], ["N", "1d", 0, 0, 0.5]], "relaxed_in": "r²SCAN", "starting_structure": "a calculated one from the Materials Project", "slab": {"atoms": 40, "thickness_A": 11.3, "surface_cell": {"a": 3.94, "b": 11.29, "gamma": 90.0}}}, "values": {"mean_surface_energy_J_per_m2": 2.2, "work_function_eV": [3.57, 3.9], "mean_tensile_surface_stress_averaged_over_directions_N_per_m": 1.3, "outer_atoms_move_out_from_slab_middle_A": [{"Cr": -0.12}, {"Cr": {"least": -0.19, "greatest": -0.06}}], "moment_within_spheres_of_topmost_atoms_μB": [{"Cr": 2.96}, {"Cr": 2.99}], "their_moment_within_spheres_in_the_crystal_μB": [{"Cr": 2.53}, {"Cr": 2.53}]}, "ground_state": {"method": "r²SCAN", "program": "dft", "energy_above_hull_meV_per_atom": 24, "magnetic_order": "antiferromagnetic"}, "notes_on_the_results": {"notes": ["The cut breaks 31.5 Cr–Cr (2.75 to 2.90 Å), 27.0 Cr–Pd (2.75 to 2.90 Å) and 9.0 Cr–N (1.97 to 2.02 Å) bonds per nm², for the two new faces together.", "Another cut of this face gives 2.16 J/m², as the mean of its two sides.", "The remaining notes are on the crystal's structure and ground state.", "The crystal's relaxation began in space group Pm-3m with 5 atoms in the primitive cell, and didn't keep that symmetry."]}, "run_times": {"this_property": ["The learned potential PET-OMat, first guess at the structure, which DFT may not use (10 atoms): 15 s on 4 vCPUs (AMD EPYC).", "The learned potential PET-OMat, screening and relaxations of candidate slabs, 3 runs (at most 96 atoms): from 30 s (1 face) to 3.2 min (12 faces) on 16 vCPUs (Intel Xeon), summing to 4.2 min.", "r²SCAN relaxation in a fixed cell, 4 runs (spin-polarised, cell with vacuum): from 86 s (20 atoms, 100 k-points, 6 steps) to 5.1 min (40 atoms, 40 k-points, 8 steps) on 16 vCPUs (AMD EPYC), summing to 12 min.", "r²SCAN single point, 7 runs (spin-polarised): from 23 s (10 atoms, 1,764 k-points) to 3.0 min (40 atoms, 70 k-points, cell with vacuum) on 16 vCPUs (AMD EPYC), summing to 8.8 min.", "Together these used 6.8 vCPU-hours.", "These runs were for 4 cuts of its faces together."]}}